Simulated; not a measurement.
{"formula": "CsPbSeF", "space_group": "R-3m", "property": "Bader charges", "method": {"name": "r²SCAN+rVV10, with Bader's analysis of the density", "program": "our DFT code", "known_error": "In our tests on over 100 crystals, our DFT code's and VASP's mean charges of an element differed by 0.01 e in the median, and by about 0.3 e at most, in perchlorates, where our DFT code's match a calculation with all the electrons."}, "notes": ["A Bader charge is not an oxidation state: in a salt it's usually smaller, and in an alloy it also counts how the atoms share the space.", "Our own script averages the atoms' charges, and gives any maximum of the density on a bond between two like atoms of a non-metal or metalloid to those atoms.", "The values leave out spin–orbit coupling.", "The remaining notes are on the crystal's structure and ground state.", "Without spin–orbit coupling, the gap in r²SCAN+rVV10 of a compound of Pb, Bi or Po can be far wider than the real one, as it is in PbTe and Bi₂Te₃.", "With spin–orbit coupling a gap in r²SCAN+rVV10 is usually too narrow, so it needn't be nearer the real one than the gap without."], "values": {"mean_charges_e": {"Cs": 0.86, "Pb": 0.98, "Se": -0.98, "F": -0.86}, "mean_basin_volumes_Å3": {"Cs": 36.1, "Pb": 28.1, "Se": 38.7, "F": 17.3}}, "structure": {"cell": {"a": 5.142, "c": 32.846}, "sites": [["Cs", "6c", 0, 0, 0.124], ["Pb", "6c", 0, 0, 0.2892], ["Se", "6c", 0, 0, 0.3829], ["F", "6c", 0, 0, 0.2128]], "relaxed_in": "r²SCAN+rVV10", "starting_structure": "a calculated one from the Alexandria database"}, "ground_state": {"method": "r²SCAN+rVV10", "program": "our DFT code", "energy_above_hull_meV_per_atom": 90, "magnetic_order": "none"}, "notes_on_the_results": {"notes": ["The basins leave out 4% of the cell, where the density is under 0.001 electrons per bohr³."]}, "run_times": {"this_property": ["Our DFT code, r²SCAN+rVV10 single point with Bader charges (8 atoms, 200 k-points): 10 s on 4 vCPUs (AMD EPYC)."]}}